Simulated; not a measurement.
{"formula": "Li5ReO6", "space_group": "C2/m", "property": "point defect", "of": {"defect": "V on Li's site", "site": ["Li", "4g", 0, 0.3233, 0]}, "method": {"name": "r²SCAN supercell at one k-point, searched from several starting structures in PBEsol, relaxed in VASP, given its energies by single points in our DFT code, corrected for its size, and set against HSE06's band edges", "program": "VASP 6.6.1 for the supercells' structures, with our DFT code for their energies, our DFT code for the band edges and the permittivity, and pydefect 0.10.1 for the correction", "known_error": "Twenty-nine levels of Ti to Cu, nearly all in tetrahedral semiconductors, were 0.2 eV from measured ones on average, but both in gaps of over 3.5 eV were 0.8 too high; formation energies were 0.5 eV off for Schottky and Frenkel pairs, nearly all in halides, and a like calculation of neutral oxygen vacancies was 0.8 eV off. All those tests but the oxygen vacancies' had VASP's energies for the supercells, and not our DFT code's. The cells weren't relaxed again in our DFT code, which would usually change the energies only slightly. A capture's relaxation and emission peak are more sensitive to that."}, "notes": ["The remaining notes are on the crystal's structure and ground state.", "The gap in r²SCAN is typically 20 to 30% too narrow, by our tests."], "values": {"host_band_gap_eV": 3.6, "stable_charges": [4, 3, 2, 1, 0], "further_charges_may_be_stable": true, "transition_levels": [{"charges": "+4/+3", "above_valence_band_eV": null, "below_conduction_band_eV": null}, {"charges": "+3/+2", "above_valence_band_eV": null, "below_conduction_band_eV": null}, {"charges": "+2/+1", "above_valence_band_eV": 2.94, "below_conduction_band_eV": 0.66}, {"charges": "+1/0", "above_valence_band_eV": 3.54, "below_conduction_band_eV": 0.06, "kind": "probably a shallow donor"}], "formation_energy_with_fermi_level_at_valence_band_top_eV": {"+4": null, "+3": null, "+2": -5.0, "+1": -2.06, "0": 1.48}, "formation_energy_with_fermi_level_in_mid_gap_eV": null, "growth_for_these_energies": {"favours_the_defect": "most", "chemical_potentials_from_elements_at_0_K_eV": {"V": -3.97, "Li": -2.09}, "in_equilibrium_with": ["elemental Re", "solid Li₃Re₃O₈ from our own calculations", "solid Li₃VO₄ from the Materials Project"]}, "unpaired_electrons": {"+4": 0, "+3": 1, "+2": 2, "+1": 3, "0": null}}, "structure": {"cell": {"a": 5.029, "b": 8.676, "c": 4.997, "beta": 110.03}, "sites": [["Li", "2a", 0, 0, 0], ["Li", "4g", 0, 0.3233, 0], ["Li", "4h", 0, 0.1663, 0.5], ["Re", "2d", 0, 0.5, 0.5], ["O", "4i", 0.2717, 0, 0.7266], ["O", "8j", 0.2304, 0.3468, 0.734]], "relaxed_in": "r²SCAN", "starting_structure": "a measured one from the Crystallography Open Database"}, "ground_state": {"method": "r²SCAN", "program": "our DFT code", "energy_above_hull_meV_per_atom": 0, "magnetic_order": "none"}, "notes_on_the_results": {"notes": ["Charges from +4 to 0 were calculated, in a supercell of 96 atoms whose images lie 10.0 Å apart. There, at one mean-value k-point, away from Γ, VASP relaxed 31 defect structures with PBEsol, and then, with r²SCAN, the best at each charge that the defect held. A relaxation stops, often at its first step in the second functional, once it is predicted to gain under 4 meV more in the first or 8 meV in the second, and that gain is counted. One that runs out of steps may have up to 50 meV left. The size correction (after Kumagai and Oba) uses a static permittivity of 18 to 25 by axis. Of three sites it is on the one that is lowest at a charge of +4, by 0.93 and 1.19 eV in PBEsol. Its other charges were started only there, and on another site its levels may differ.", "Aligned by the mean electrostatic potential, HSE06's valence-band top lies 0.75 eV below r²SCAN's, and its conduction-band bottom 0.28 eV above r²SCAN's, whose gap is 2.57 eV with the supercell's settings. These values leave out spin–orbit coupling, which narrows the ground state's gap by 0.08 eV. Unless it is said below, a deep level stays put while those edges move, so its depth changes by that edge's shift.", "The formation energies and levels are from single points in our DFT code with r²SCAN, at the same k-point, on the structures that VASP relaxed: the perfect cell's and the defect's at charges of +4, +3, +2, +1 and 0. The elements' energies are our DFT code's too, as the chemical potentials are. The structures, the spins, the orbitals that decide which states count and the relaxation that follows a capture are VASP's. So are r²SCAN's own gap and band edges above, and the energy by which the perfect crystal traps a carrier, which therefore compares only roughly with the energies here.", "At a charge of 0 the electron has a wide orbital made of the band's own states, so that electron's energy is counted from the conduction-band bottom, and moves with it from r²SCAN to HSE06.", "At a charge of +4, it has 6 O at 1.74 to 2.12 Å, where Li had 6 O at 2.05 to 2.13 Å. At a charge of +3, with one unpaired electron and 77% of the atoms' spin on one V, it has 6 O at 1.76 to 2.07 Å, where Li had 6 O at 2.05 to 2.13 Å. At a charge of +2, with two unpaired electrons and 65% of the atoms' spin on one V, it has 6 O at 1.95 to 2.02 Å, where Li had 6 O at 2.05 to 2.13 Å. At a charge of +1, with three unpaired electrons and 49% of the atoms' spin on one V, it has 6 O at 1.97 to 2.02 Å, where Li had 6 O at 2.05 to 2.13 Å. At a charge of 0, with four unpaired electrons and 39% of the atoms' spin on one V, it has 6 O at 1.96 to 2.03 Å, where Li had 6 O at 2.05 to 2.13 Å.", "Where V has a partly filled d or f shell, its levels are less sure, since r²SCAN misplaces such a shell. The spin isn't settled, since with two unpaired electrons the charge of 0 lies only about 0.03 eV higher than with four. No run was made at a negative charge, since the search stops where PBEsol shows no level of the defect's own for more electrons, so such a state isn't ruled out.", "O₂ is taken as no richer than at 1000 K and 1 bar, and all else is at 0 K. With the Fermi level near enough to the valence-band top its energy is below zero, so it would form until it had pushed the Fermi level back.", "The level (+1/0) is probably shallow, since nearly all of its depth is the correction for the cell's size. The charge +2 is stable by only 0.05 eV, which is within this method's error, so it may not be stable at all. Only the nearest neighbours are listed, so longer bonds may be left out. HSE06 often makes so wide a gap too narrow, by a few tenths of an eV or, in the widest, by over 2 eV, so levels may lie further from one edge or both than is given, and one just inside the true gap may be missed. The edges' error also passes into the formation energies of charged states, and of those with a shallow or localised carrier.", "At one or more charges, the potentials at the distant atoms, on which the correction for the supercell's size is aligned, disagree among themselves. So that correction is unusually uncertain there, and the values that it's likeliest to spoil aren't given."]}, "run_times": {"this_property": ["Our DFT code, r²SCAN single point (12 atoms, 100 k-points): 5 s on 4 vCPUs (AMD EPYC).", "Our DFT code, HSE06 single point with band energies (12 atoms, 100 k-points, bands at 6 k-points): 57 s on 16 vCPUs (Intel Xeon).", "Our DFT code, r²SCAN single point with band energies (12 atoms, 6×6×6 k-mesh, bands at 4 k-points): 5 s on 4 vCPUs (AMD EPYC).", "Our DFT code, r²SCAN DFPT Γ-point phonons, permittivity and Born charges with their ground state (12 atoms, 135 k-points, further k-points of its own for the field's response): 17 s on 16 vCPUs (AMD EPYC).", "pydefect, finite-size charge corrections, 29 runs: 2 to 3 s each on 4 vCPUs, summing to 72 s.", "Our DFT code, r²SCAN single point, 6 runs (96 atoms, 1 k-point): from 44 s (charged cell) to 2.0 min (spin-polarised) on 4 vCPUs (Intel Xeon), summing to 8.9 min.", "Its runs, timed or not, include those on the perfect crystal, and any on an element, but not those behind its hull of competing phases."]}}